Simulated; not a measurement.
{"fragment": "ring-C6", "formula": "C6", "abbreviations": {"ring-C6": "a ring of bare carbon atoms, C6"}, "face": "C54-TiSi₂(111)", "about": "Part of a survey of atoms and small clusters of C, B, Si and P, some with N or O, which a precursor or co-reactant might leave in the thermal atomic layer deposition of TiSi2 on itself. The slab was cut from the crystal at rev-vdW-DF2's lattice (a = 4.805, b = 8.267, c = 8.541 Å), and is 6.9 Å thick, with its lowest 42% of atoms held and Si outermost. In rev-vdW-DF2 it had the lowest surface energy of 26 endings of 9 low-index faces that aren't polar, each in its smallest cell, at chemical potentials midway between those of the film's equilibria with its two neighbouring solids. In rev-vdW-DF2's tests of this slab with Cl, CO and an adatom, a finer k-mesh than the energies' moved an energy of adsorption by up to 0.01 eV (1.1%), a wider cell (where the site was the same) by 0.006 eV (0.5%), and more held layers by 0.04 eV (3.5%), where the percentages are of those energies' mean size. The film is taken to be this form of the crystal, though it may grow in another, or be amorphous.", "method": "Plane-wave PAW DFT. rev-vdW-DF2 made the structures and vibrations, from starts that learned potentials proposed, and r²SCAN+rVV10, optB88-vdW and RPBE are single points on those structures. optB88-vdW is close kin to rev-vdW-DF2, so their agreement shows little, and RPBE has no dispersion, so it binds large fragments too weakly. A star marks what is adsorbed. Each fragment is alone in its cell on a clean face, where a film that grows is crowded and rough. Energies are electronic, with no zero-point energy unless they say so. The slab is Ti24Si48, with its lowest 30 atoms held, in a cell of 1.36 nm² by 20 Å, with a dipole correction. Its k-mesh is 2×2 shifted for structures and 3×3 for energies, which are extrapolated from a Gaussian smearing of 0.2 eV. Each energy had a search for lower electronic states. rev-vdW-DF2's also tested for a magnet, and the other methods have spin only where it found one. Free molecules and solids were relaxed in rev-vdW-DF2 too, in cells and meshes of their own, and each method has one cutoff for them and the slab. Atoms count as bonded within 1.22 times the sum of their covalent radii plus 0.1 Å, and hollows of different stacking aren't told apart. Wavenumbers are with the slab held still, so by the reduced mass the stretch of a bond to one of its atoms is too low, by up to about half where that atom is much the lighter.", "search": "The learned potential PET-MAD relaxed 112 starts, which were made by docking it at random sites. It then tried 96 changes to the lowest. Another learned potential relaxed 144 more starts. DFT relaxed 3 of the proposed structures.", "known_errors": ["Against 9 binding energies of H, O and small molecules on Ru, Rh and Ir, derived from measurements, the mean absolute error was 0.33 eV (29% of the mean size) in rev-vdW-DF2, 0.49 (43%) in r²SCAN+rVV10, 0.33 (29%) in optB88-vdW and 0.29 (25%) in RPBE. In rev-vdW-DF2, all of them were too strong. RPBE's error is mostly that of NH₃ and two alkanes, which it binds too weakly or not at all. In rev-vdW-DF2, 7 differences between them of over 0.2 eV (0.61 on average) were 25% off, and 100% had the right sign. So rev-vdW-DF2 missed our pass mark (0.2 eV and 25%, with differences under 50% off and 85% right in sign). Trends between faces are barely tested. No measured case had a halogen, a precursor or a large ligand, or was on Mo or a compound.", "No measured case had B, Si, P, a bare cluster or a C–C scission, and the error in an energy of formation grows with each atom.", "A random 75 early fragments were searched again, about three times as hard and from another seed. In rev-vdW-DF2 that found a state over 0.1 eV lower (3% of a mean formation energy) in 6 of them, by at most 0.8 eV. The larger ones among them had had about 50 to 65 starts on PET-MAD, where later ones have 112."], "first_starts_that_became_something_else_on_PET-MAD": {"[C]1[C][C]2[C][C]2[C]1*": 2, "chain-C6*": 1}, "formation_energy_eV": {"reaction": "6 CH4(g) → ring-C6* + 12 H2(g)", "rev-vdW-DF2": 10.65, "r²SCAN+rVV10": 12.15, "optB88-vdW": 10.64, "RPBE": 12.73, "range": "2.09 eV, 18% of their mean size (1.51 eV without RPBE)", "signs": "agree"}, "formation_energy_per_atom_eV": {"rev-vdW-DF2": 1.78, "r²SCAN+rVV10": 2.03, "optB88-vdW": 1.77, "RPBE": 2.12}, "in_rev-vdW-DF2": {"bonded": "C to 1 Si and 2 Ti; C to 1 Si and 1 Ti (×5)", "bonds_to_the_slab_Å": {"C1–Si(s)": [1.98], "C1–Ti(s)": [2.44, 2.52], "C2–Si(s)": [1.97], "C2–Ti(s)": [2.5], "C3–Si(s)": [1.84], "C3–Ti(s)": [2.38], "C4–Si(s)": [1.93], "C4–Ti(s)": [2.21], "C5–Si(s)": [1.9], "C5–Ti(s)": [2.22], "C6–Si(s)": [1.84], "C6–Ti(s)": [2.26]}, "own_bonds_Å": {"C1–C2": 1.42, "C2–C3": 1.44, "C3–C4": 1.45, "C4–C5": 1.45, "C1–C6": 1.46, "C5–C6": 1.43}, "bader_charge_e": -4.55, "bader_charges_e": {"C1": -0.75, "C2": -0.65, "C3": -0.81, "C4": -0.73, "C5": -0.78, "C6": -0.84}, "work_function_eV": {"clean": 4.68, "with_it": 4.8}, "d_band_centre_of_the_bonded_atoms_when_clean_eV": 1.08, "largest_move_of_a_slab_atom_Å": 1.5, "wavenumbers_cm-1": "282 324 362 418 444 486 542 568 668 694 742 953 984 1050 1089 1197 1241 1290", "poses_and_their_eV_above_it_on_the_structures_mesh": [["C to 1 Si and 2 Ti; C to 1 Si and 1 Ti (×5)", 0.0], ["C to 1 Si and 1 Ti (×5); C to 1 Si and 2 Ti", 0.0], ["C to 1 Si and 2 Ti (×4); C to 2 Ti; C to 1 Si and 1 Ti", 0.23]], "structure_Å": "C1 0.00 0.00 0.50; C2 0.01 -1.41 0.63; C3 1.25 -2.08 0.91; C4 2.54 -1.42 1.01; C5 2.50 0.04 1.00; C6 1.27 0.70 0.70; Ti(s) -0.76 0.01 -1.91; Ti(s) 1.82 -0.73 -0.97; Si(s) -1.67 1.04 0.26; Si(s) -1.48 -2.23 -0.36; Si(s) 0.88 -3.76 0.25; Si(s) 3.82 -2.21 -0.21; Si(s) 3.92 1.03 0.23; Si(s) 1.12 1.94 -0.64"}, "notes_on_the_results": {"doubts": ["It moves an atom of the slab by 1.5 Å, so it doesn't simply lie on the face as that was cut."]}, "run_times": ["a search for a fragment's poses with the learned potential PET-MAD (78 atoms): 669 s on 16 vCPUs (AMD EPYC).", "relaxations with a learned potential, and not DFT (78 atoms): 23 s on one shared H100.", "rev-vdW-DF2 relaxation of a slab, 4 runs (72 to 78 atoms): 25 to 118 s each on 16 vCPUs (AMD EPYC).", "rev-vdW-DF2 single point on a slab, with a search for lower electronic states, 3 runs (72 to 78 atoms): 29 to 353 s each on 16 vCPUs (AMD EPYC, Intel Xeon).", "r²SCAN+rVV10 single point on a slab, with a search for lower electronic states, 2 runs (72 to 78 atoms): 90 to 136 s each on 16 vCPUs (AMD EPYC).", "optB88-vdW single point on a slab, with a search for lower electronic states, 2 runs (72 to 78 atoms): 30 to 60 s each on 16 vCPUs (AMD EPYC, Intel Xeon).", "RPBE single point on a slab, with a search for lower electronic states, 2 runs (72 to 78 atoms): 27 to 86 s each on 16 vCPUs (AMD EPYC, Intel Xeon).", "rev-vdW-DF2 force constants of an adsorbate by finite differences in the DFT code (78 atoms): 524 s on 16 vCPUs (Intel Xeon)."]}